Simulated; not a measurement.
{"material": "amorphous Si₅₀Ca₂₉B₂₁ oxynitride with 13% N", "nominal_atomic_percent": {"B": 8.38, "Ca": 11.57, "N": 7.81, "O": 52.3, "Si": 19.94}, "how_its_cells_were_made": "The learned potential PET-MAD-S 1.6 cooled 6 melts of about 99 atoms (starting temperature 3900 to 4400 K) at 110 to 120 K/ps, with its pressure corrected to DFT's, to 45% of their starting temperature, and then to 300 K in a few ps. VASP, in r²SCAN+rVV10 without spin, then relaxed each glass's atoms and volume at 0 K. Springs kept the hot anions from pairing. So fast a quench leaves more disorder than a real glass has, and the composition may really crystallise or unmix.", "cell": "Number 4 of 6. One cell's values scatter about the glass's.", "atoms_in_the_cell": {"B": 8, "Ca": 12, "N": 8, "O": 52, "Si": 20}, "structure": {"method": "A learned potential's quench, last relaxed in r²SCAN+rVV10 by our DFT code.", "cubic_cell_side_angstrom": 10.985, "positions_angstrom": {"B": [[10.28, 6.71, 4.61], [4.48, 7.82, 5.82], [8.42, 6.83, 2.81], [3.95, 0.17, 1.25], [7.49, 4.9, 3.95], [9.81, 4.23, 4.24], [8.18, 3.4, 5.93], [9.94, 10.31, 8.24]], "Ca": [[6.7, 10.31, 2.84], [7.41, 3.8, 0.91], [7.45, 9.37, 7.17], [4.81, 2.95, 6.99], [3.22, 3.12, 10.52], [4.52, 5.48, 3.6], [9.57, 1.34, 2.4], [8.54, 8.65, 10.37], [0.23, 4.66, 2.04], [2.05, 6.11, 6.93], [0.67, 9.74, 2.43], [3.34, 10.24, 7.85]], "N": [[5.74, 5.98, 1.16], [1.71, 9.22, 6.34], [9.85, 9.3, 7.26], [8.51, 4.26, 4.87], [5.21, 8.38, 2.62], [9.4, 7.44, 3.7], [8.87, 10.62, 9.21], [2.98, 9.96, 1.37]], "O": [[10.21, 3.24, 3.45], [4.28, 9.21, 5.77], [7.81, 9.51, 4.74], [1.5, 6.99, 8.83], [8.95, 3.1, 6.98], [5.5, 6.1, 9.33], [7.58, 7.68, 8.64], [10.92, 7.27, 5.68], [6.28, 8.61, 0.08], [9.25, 9.99, 2.52], [6.75, 5.98, 4.59], [7.93, 5.33, 9.77], [6.46, 3.86, 3.45], [10.6, 9.6, 4.64], [5.61, 10.05, 8.73], [3.78, 8.81, 10.01], [5.01, 1.88, 4.69], [4.59, 0.38, 2.62], [5.67, 7.42, 6.41], [0.52, 2.91, 7.2], [1.13, 6.08, 0.42], [2.98, 0.12, 4.73], [1.54, 2.09, 9.36], [7.74, 7.68, 1.92], [1.02, 8.61, 10.89], [3.18, 1.35, 0.94], [10.08, 6.86, 10.17], [2.86, 3.95, 7.99], [3.03, 1.48, 7.3], [3.56, 6.97, 5.37], [1.48, 3.16, 1.07], [7.03, 5.41, 7.3], [2.98, 7.53, 1.34], [7.4, 1.4, 3.44], [6.97, 2.69, 5.85], [5.0, 10.88, 0.27], [3.47, 5.38, 10.83], [2.15, 10.68, 9.88], [4.89, 4.79, 5.88], [8.17, 5.47, 2.77], [2.57, 8.79, 3.64], [9.62, 4.5, 0.44], [10.64, 5.39, 4.31], [10.76, 0.63, 10.86], [0.17, 0.1, 8.3], [2.59, 5.25, 2.48], [2.86, 2.33, 3.29], [10.29, 4.7, 8.72], [9.67, 2.29, 9.25], [5.45, 3.75, 10.61], [0.85, 0.88, 2.42], [8.33, 1.52, 0.43]], "Si": [[0.74, 7.12, 10.18], [2.63, 5.99, 1.09], [10.13, 3.22, 8.04], [6.52, 2.42, 4.26], [5.13, 5.33, 10.73], [7.01, 6.22, 8.73], [6.12, 7.57, 1.45], [5.24, 9.63, 10.22], [9.53, 5.28, 10.06], [2.77, 9.51, 5.11], [0.06, 8.94, 6.14], [9.22, 1.0, 10.17], [6.07, 5.85, 6.07], [3.6, 8.67, 2.33], [2.0, 2.6, 7.83], [2.49, 9.39, 10.84], [9.15, 9.19, 3.95], [3.82, 1.15, 3.84], [0.85, 0.64, 9.65], [1.96, 1.93, 1.94]]}}, "density": {"method": "The volume that VASP's r²SCAN+rVV10 gave after the learned potential's quench.", "known_error": "It was 4% from the measured density (root mean square) in 45 oxide glasses and dense films.", "g_per_cm3": 2.6}, "thermal_conductivity": {"method": "Calculated by the harmonic theory of Allen and Feldman, in r²SCAN+rVV10 without spin, by our plane-wave PAW DFT code. That relaxed the cell's atoms again at its volume, to 0.003 eV/Å, and found its force constants by perturbation theory, at 500 eV and Γ. They were interpolated to 4×4×4 wavevectors, with the long-ranged forces of the Born charges. A mode's diffusivity sums its couplings to the others by the heat flux, and we gave that sum's delta function a Gaussian's standard deviation of 1.5 meV, which is four spacings of the lower half of the modes. The modes have Bose–Einstein statistics, and the structure is frozen at every temperature. Anharmonicity, the long free paths of sound waves, any electrons' heat and a film's interfaces are left out.", "known_error": "It usually reads low, and it failed its check on films. For about 55 bulk oxide glasses at room temperature, it gave a median 0.8 of the measured value, and 0.65 to 1.1 for eight in ten. About a quarter of those were measured as diffusivities, which we multiplied by our own heat capacities. For 19 oxide and nitride films the median was 0.8 too, but that range was 0.5 to 1.6, and it predicted the changes between one laboratory's films no better than assuming none. In–Zn and In–Ga–Zn oxides read 0.45 to 0.75, and no oxide of Hf or Zr could be checked. Other temperatures are nearly unchecked, and the cold values can be much lower still, as Si₃N₄'s was at 100 K.", "at_300_k_w_per_m_k": 0.748, "along_x_y_and_z_at_300_k_w_per_m_k": [0.794, 0.792, 0.658], "by_temperature_w_per_m_k": {"100 K": 0.393, "150 K": 0.535, "200 K": 0.63, "250 K": 0.698, "300 K": 0.748, "400 K": 0.818, "500 K": 0.861, "600 K": 0.889}}, "dielectric_response": {"method": "Perturbation theory in r²SCAN+rVV10 by our DFT code, on a shifted 2×2×2 mesh, with the ions' part from the harmonic modes at Γ. One soft mode can dominate that part in a cell.", "known_error": "These weren't themselves checked against measurements. In 356 oxide cells both constants were a median 2% above those of a method in VASP, whose static constant erred by about 25% against measured oxides. That one was 1.6 to 1.8 times too high for five of nine films with much La or Zr, and only 0.4 to 0.6 of the four highest measured constants, those of Nb₂O₅, SrTa₂O₆, LaLuO₃ and a bismuth borate.", "electronic_dielectric_constant": 2.66, "static_dielectric_constant": 7.76, "mean_born_charges_e": {"B": 2.12, "Ca": 2.37, "N": -2.02, "O": -1.75, "Si": 3.08}}, "run_times": ["r²SCAN+rVV10 relaxation, perturbation theory with a field and Allen–Feldman sums in our DFT code (100 atoms): 463 s on 16 vCPUs (AMD EPYC)."]}